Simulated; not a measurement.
{"formula": "Rb3PdH5", "space_group": "P4/mbm", "property": "Seebeck coefficient against doping and temperature", "of": {"carriers": "electrons"}, "method": {"name": "Boltzmann equation at a constant relaxation time, on r²SCAN's bands with spin–orbit coupling", "program": "The DFT code and BoltzTraP2 26.3.1", "known_error": "In our only tests with gaps over 1 eV in r²SCAN, on three oxides and TiCoSb, whose gaps reach 2.2 eV, it fell short of all 14 measured coefficients, typically by a third."}, "notes": ["BoltzTraP2 interpolated the bands from 57 k-points that symmetry leaves distinct, and misses further points near the edges by about 2 meV.", "Each mass is that of one parabolic band with as many electrons and the same conductivity or Seebeck coefficient.", "The values without an axis are for grains of all orientations side by side.", "While one sign of carrier conducts, the coefficient depends on how the relaxation time changes with energy, and not on its length. The second set of values has scattering in proportion to the density of states, which in doped crystals missed measurements by more, nearly always falling short, and sometimes had the wrong sign.", "The highest power factor is sought among the dopings of 10¹⁷ to 10²¹ per cm³ that give the coefficient the carriers' own sign, and leave the Fermi level within 0.5 eV of the gap.", "Doping only moves the Fermi level in the static crystal's bands, which is crude at 10²¹ per cm³. Phonon drag and polarons are left out, and whether the crystal can be so doped or so heated isn't calculated.", "The remaining notes are on the crystal's structure and ground state.", "The gap in r²SCAN is typically 20 to 30% too narrow, by our tests."], "values": {"net_doping_per_cm3": [1e+18, 1e+19, 1e+20, 1e+21], "seebeck_coefficient_microvolt_per_K": {"300 K": [-591, -397, -229, -103], "600 K": [-726, -528, -334, -154], "900 K": [-770, -572, -374, -180]}, "seebeck_coefficient_with_scattering_by_density_of_states_microvolt_per_K": {"300 K": [-463, -269, -105, -39], "600 K": [-606, -409, -220, -83], "900 K": [-687, -489, -294, -126]}, "seebeck_coefficient_by_axis_microvolt_per_K": {"a": {"300 K": [-588, -394, -225, -100], "600 K": [-722, -525, -330, -152], "900 K": [-767, -569, -372, -178]}, "c": {"300 K": [-598, -404, -236, -108], "600 K": [-732, -534, -340, -157], "900 K": [-774, -576, -378, -183]}}, "conductivity_over_relaxation_time_1e18_per_ohm_m_s": {"300 K": [0.022, 0.21, 2.1, 19], "600 K": [0.018, 0.18, 1.7, 15], "900 K": [0.014, 0.14, 1.4, 13]}, "conductivity_over_relaxation_time_by_axis_1e18_per_ohm_m_s": {"a": {"300 K": [0.021, 0.21, 2.0, 17], "600 K": [0.017, 0.17, 1.6, 14], "900 K": [0.013, 0.13, 1.3, 12]}, "c": {"300 K": [0.023, 0.23, 2.2, 21], "600 K": [0.02, 0.2, 1.9, 18], "900 K": [0.016, 0.16, 1.6, 15]}}, "fermi_level_above_the_conduction_band_bottom_eV": {"300 K": [-0.1, -0.04, 0.03, 0.14], "600 K": [-0.28, -0.16, -0.04, 0.11], "900 K": [-0.5, -0.32, -0.14, 0.06]}, "conductivity_mass_in_electron_masses": {"300 K": [1.3, 1.3, 1.4, 1.5], "600 K": [1.6, 1.6, 1.6, 1.8], "900 K": [2.0, 2.0, 2.0, 2.2]}, "seebeck_mass_in_electron_masses": {"300 K": [2.1, 2.2, 2.6, 3.7], "600 K": [3.0, 3.0, 3.1, 3.2], "900 K": [2.8, 2.8, 2.8, 2.7]}, "highest_power_factor_over_relaxation_time_1e10_W_per_m_K2_s": {"300 K": 20, "600 K": 37, "900 K": 41}, "doping_at_that_power_factor_per_cm3": {"300 K": 8e+20, "600 K": 8e+20, "900 K": 9e+20}, "seebeck_coefficient_at_that_power_factor_microvolt_per_K": {"300 K": -117, "600 K": -168, "900 K": -186}, "gap_of_these_bands_eV": 3.05}, "structure": {"cell": {"a": 7.727, "c": 6.024}, "sites": [["Rb", "2a", 0, 0, 0], ["Rb", "4h", 0.1841, 0.6841, 0.5], ["Pd", "2d", 0, 0.5, 0], ["H", "2b", 0, 0, 0.5], ["H", "8k", 0.3922, 0.8922, 0.1911]], "relaxed_in": "r²SCAN", "starting_structure": "a measured one, of the deuterated compound, from the Crystallography Open Database"}, "ground_state": {"method": "r²SCAN", "program": "dft", "energy_above_hull_meV_per_atom": 0, "magnetic_order": "none"}, "notes_on_the_results": {"notes": ["The bands have a gap of 3.05 eV, against a gap of 3.07 eV without spin–orbit coupling.", "Within 0.3 eV of their bottom, the conduction bands have minima at Z (one valley), at Z (one valley, 0.05 eV higher), at a point near k = (0.35, 0.33, 0) (4 valleys, 0.09 eV higher) and at M (one valley, 0.13 eV higher). Here k is in the reciprocal axes of the conventional cell. Valleys with a barrier of under 15 meV between them count as one."]}, "run_times": {"this_property": ["r²SCAN+SOC single point with band energies, 2 runs (18 atoms, 36 k-points): 8 s (bands at 20 k-points) and 22 s (bands at 69 k-points) on 16 vCPUs (AMD EPYC).", "BoltzTraP2, band interpolation and Boltzmann transport (18 atoms, 10 bands, 57 irreducible k-points): 6 s on 4 vCPUs (AMD EPYC).", "BoltzTraP2, band interpolation and search for valleys (18 atoms, 10 bands, 57 irreducible k-points): 2 s on 4 vCPUs (AMD EPYC).", "Together these used 8.5 vCPU-minutes."]}}